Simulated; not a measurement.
{"material": "amorphous SiO₂/largely crystalline HfO₂ with an oxide layer of 75% Ba and 25% Mg", "family": "dipole layers between amorphous silica and largely crystalline hafnia", "design": {"dopant": "Ba", "codopant": "Mg", "share": 25}, "added_cations_1e14_per_cm2": {"Ba": 5.44, "Mg": 1.81}, "method": "Learned potentials made this structure. NEP89 quenched the two films, and PET-MAD relaxed them, and then, with every mass set to 25 u, melted the middle of the stack at 5000 K, held it at 3200 K for 4.5 ps, cooled it to 1400 K in 9 ps and then to 100 K, and relaxed it. r²SCAN at 500 eV (PAW, Γ point, dipole correction) then relaxed it for up to 12 steps, towards 0.12 eV/Å. Atoms tagged 0 stayed where the potentials put them, and those tagged 2 moved as one body. The undoped stacks' and crystalline oxides' values were calculated beforehand in the DFT code, with the same PAW files. A threshold shift is the vacuum step of a blank, which is the same stack with a layer of HfO₂, less this stack's.", "check_against_measurements": "This method missed its check: for six elements, differences between mean shifts were 0.32 V off, where 0.25 was allowed and predicting no change gives 0.44. That supports a large change's direction, and not its size. The other quantities are unchecked. No measured shift was compared for Ba.", "limits": "There is no silicon channel, gate metal or fixed charge, and the layer was put at the interface by hand. The potentials have no explicit long-range electrostatics. PET-MAD's energies favour large dipoles more than r²SCAN's do, so it probably exaggerates differences between layers. The slab's free faces can set its gap. The melt's height is fixed by an assumed volume for each oxide, which the added thickness mostly repeats.", "note": "This is one small glass. Its step scatters from glass to glass by 0.6 to 1.2 V, depending on the layer, so only the mean of many is a prediction. A state's shares are as the DFT code divides it among the atoms, and another division would give other shares.", "zero_of_the_shifts": "The blank only adds HfO₂ to HfO₂, which should shift nothing, yet its vacuum step lies 0.26 ± 0.05 V from that of the stack with no layer, for an unknown cause. So the zero of these shifts is unsure by about that much, and those from the blank were mostly more negative than the measured ones.", "threshold_shift_of_all_cells_V": {"mean": -1.314, "standard_error": 0.082, "cells": 126, "mean_from_the_stack_with_no_layer": -1.048}, "r2SCAN": {"vacuum_step_hafnia_less_silica_eV": 0.144, "slab_gap_eV": 3.952, "highest_filled_state_shares": {"Si": 0.0, "O": 0.95, "Hf": 0.04, "Mg": 0.0, "Ba": 0.0}, "lowest_empty_state_shares": {"Si": 0.29, "O": 0.68, "Hf": 0.0, "Mg": 0.0, "Ba": 0.02}, "threshold_shift_V": -2.166, "largest_force_left_eV_per_angstrom": 0.1, "dopants": {"Ba": {"effective_coordination_number": 6.48, "oxygen_bond_angstrom": 2.781, "share_of_its_oxygens_on_Si": 0.67, "share_of_its_oxygens_on_Hf": 0.48}, "Mg": {"effective_coordination_number": 4.55, "oxygen_bond_angstrom": 2.007, "share_of_its_oxygens_on_Si": 0.33, "share_of_its_oxygens_on_Hf": 0.78}}, "Si_O_Si_bridges": 41, "oxygens_on_one_Si": 14, "O_O_bonds": 0}, "structure_from_the_learned_potentials": {"cell_angstrom": [10.5, 10.5, 29.0], "elements": "Si O Si O Si O Si Si O O O Si O Si O O O Si O O O O Si O Si O O O O Si O O O O O O Si Si Si Si Si O O O O O Si O O O O O O O O O Si O O O Si Si O O O Si O Si O O Si Si O O Hf Hf O O Hf O Hf O O O O Hf Hf O Hf O Hf O O Hf O O O O O Hf O Hf O O O O Hf O O O O Hf O O Hf O O Hf Hf O O Hf O Hf Hf O Hf O O O Hf O O O Hf O O O O O O Hf Hf O O O Mg Mg Ba O O Ba Ba O O Ba O Ba O Ba", "tags": "0101000011111101111111011001100100101110100001111000001000010100110100101212211221211221122211122111212111112212111122111222121212212212221212221111111111111111", "positions_angstrom": [[3.743, 9.258, 7.155], [3.845, 3.933, 10.522], [0.996, 9.025, 6.314], [4.069, 1.357, 10.7], [5.669, 6.847, 7.322], [3.729, 0.395, 7.369], [1.188, 6.043, 5.994], [9.689, 3.949, 5.763], [5.604, 7.329, 12.567], [1.46, 8.54, 13.154], [5.536, 6.96, 15.898], [8.733, 1.38, 9.219], [1.536, 7.164, 9.852], [0.8, 6.13, 10.902], [6.398, 7.084, 8.747], [3.557, 8.561, 11.718], [2.81, 0.323, 12.591], [4.904, 8.742, 12.758], [0.284, 4.871, 9.907], [9.119, 0.404, 10.45], [8.409, 6.887, 13.593], [3.443, 5.173, 16.005], [3.985, 4.706, 6.116], [8.09, 3.859, 12.245], [4.392, 0.889, 12.269], [5.349, 4.508, 5.19], [6.988, 3.467, 7.024], [8.741, 2.888, 9.87], [8.306, 1.328, 12.803], [10.188, 5.199, 8.429], [9.614, 4.097, 7.39], [8.844, 9.209, 12.442], [8.946, 6.193, 8.713], [3.477, 3.138, 6.354], [10.094, 6.905, 11.622], [4.702, 2.614, 8.436], [4.108, 6.594, 16.507], [8.705, 7.61, 12.209], [4.72, 2.7, 10.058], [4.295, 1.884, 7.052], [7.561, 3.599, 10.738], [2.595, 9.152, 6.006], [4.532, 5.652, 7.366], [8.241, 4.316, 5.058], [0.747, 9.041, 7.925], [1.787, 5.484, 11.951], [2.172, 9.408, 12.014], [7.795, 7.471, 10.846], [0.228, 0.535, 12.755], [8.18, 1.117, 6.02], [0.695, 7.567, 5.647], [9.844, 1.242, 8.029], [0.072, 10.287, 5.826], [0.232, 5.026, 5.177], [1.52, 9.637, 10.491], [2.716, 5.594, 5.591], [6.854, 4.629, 5.872], [5.634, 1.477, 6.239], [7.288, 1.22, 8.43], [2.912, 7.7, 16.225], [9.772, 1.103, 6.378], [8.694, 2.81, 13.389], [5.046, 8.304, 6.819], [3.22, 8.6, 8.548], [7.105, 5.043, 10.153], [7.643, 6.475, 9.618], [6.85, 6.189, 6.382], [1.699, 8.653, 9.209], [0.929, 5.877, 7.606], [10.278, 2.436, 5.579], [9.282, 0.221, 12.099], [7.044, 1.832, 6.934], [4.413, 6.283, 18.133], [2.884, 3.081, 21.93], [7.67, 2.49, 16.665], [1.636, 6.573, 23.516], [5.739, 4.828, 23.94], [8.752, 6.519, 18.065], [3.123, 10.123, 19.738], [0.489, 4.824, 23.942], [1.636, 3.076, 23.516], [6.857, 0.793, 16.398], [8.134, 3.075, 21.93], [9.2, 1.37, 20.184], [0.5, 4.997, 16.544], [9.548, 8.324, 22.412], [6.886, 3.076, 23.516], [1.843, 5.153, 18.802], [5.418, 4.25, 18.356], [0.492, 8.324, 23.936], [4.298, 8.328, 22.412], [5.413, 10.077, 22.126], [4.104, 4.744, 20.271], [8.153, 3.34, 19.838], [2.011, 2.576, 15.432], [0.491, 1.326, 23.939], [8.133, 6.579, 21.929], [9.092, 10.163, 18.09], [1.399, 2.541, 18.474], [2.128, 3.872, 17.022], [2.932, 4.829, 23.888], [7.923, 6.665, 19.817], [0.162, 6.572, 22.126], [7.932, 3.166, 14.743], [3.956, 8.331, 20.309], [9.1, 3.007, 18.104], [8.296, 9.786, 19.804], [6.978, 8.421, 19.31], [0.164, 3.076, 22.126], [2.882, 10.075, 21.928], [9.386, 8.249, 20.327], [9.549, 4.824, 22.413], [1.652, 10.24, 15.609], [6.808, 4.998, 19.705], [1.675, 9.051, 17.331], [0.217, 7.794, 16.622], [8.183, 1.329, 23.888], [1.635, 10.074, 23.513], [0.228, 6.316, 17.98], [3.93, 1.309, 20.279], [1.642, 7.66, 18.876], [9.549, 1.326, 22.412], [5.74, 1.326, 23.941], [6.884, 6.577, 23.515], [10.333, 1.343, 18.323], [2.933, 8.326, 23.886], [3.129, 6.482, 19.73], [2.932, 1.328, 23.881], [10.29, 2.996, 13.605], [8.18, 4.827, 23.884], [4.298, 4.827, 22.413], [3.831, 3.163, 17.973], [8.184, 8.326, 23.888], [8.132, 10.078, 21.93], [0.65, 1.332, 14.78], [5.412, 3.076, 22.127], [2.883, 6.576, 21.929], [5.741, 8.329, 23.939], [6.298, 4.004, 16.602], [0.16, 10.075, 22.126], [6.622, 2.606, 18.757], [4.3, 1.326, 22.41], [6.886, 10.076, 23.517], [5.412, 6.578, 22.125], [6.243, 2.708, 10.644], [9.878, 1.453, 16.234], [2.662, 8.841, 14.643], [2.925, 3.033, 19.84], [4.39, 1.087, 15.843], [1.225, 10.363, 18.922], [3.534, 9.824, 17.839], [0.443, 6.191, 14.296], [4.22, 6.364, 10.555], [5.484, 10.171, 12.148], [4.6, 2.057, 13.301], [1.753, 2.843, 11.634], [9.339, 4.958, 20.286], [6.206, 5.238, 14.176], [4.461, 9.18, 14.241], [7.562, 8.649, 16.382]]}, "structure_after_r2SCAN": {"cell_angstrom": [10.5, 10.5, 29.0], "elements": "Si O Si O Si O Si Si O O O Si O Si O O O Si O O O O Si O Si O O O O Si O O O O O O Si Si Si Si Si O O O O O Si O O O O O O O O O Si O O O Si Si O O O Si O Si O O Si Si O O Hf Hf O O Hf O Hf O O O O Hf Hf O Hf O Hf O O Hf O O O O O Hf O Hf O O O O Hf O O O O Hf O O Hf O O Hf Hf O O Hf O Hf Hf O Hf O O O Hf O O O Hf O O O O O O Hf Hf O O O Mg Mg Ba O O Ba Ba O O Ba O Ba O Ba", "tags": "0101000011111101111111011001100100101110100001111000001000010100110100101212211221211221122211122111212111112212111122111222121212212212221212221111111111111111", "positions_angstrom": [[3.743, 9.258, 7.155], [3.899, 3.883, 10.625], [0.996, 9.025, 6.314], [4.106, 1.258, 10.685], [5.669, 6.847, 7.322], [3.729, 0.395, 7.369], [1.188, 6.043, 5.994], [9.689, 3.949, 5.763], [5.488, 7.252, 12.533], [1.356, 8.458, 12.938], [4.861, 6.429, 15.548], [8.726, 1.35, 9.204], [1.461, 7.208, 9.881], [0.758, 6.13, 10.922], [6.398, 7.084, 8.747], [3.533, 8.594, 11.624], [2.776, 0.283, 12.606], [4.792, 8.659, 12.768], [0.285, 4.885, 9.901], [9.012, 0.268, 10.354], [8.219, 6.833, 13.596], [2.688, 4.741, 15.696], [3.985, 4.706, 6.116], [8.016, 3.826, 12.196], [4.353, 0.844, 12.277], [5.349, 4.508, 5.19], [6.988, 3.467, 7.024], [8.756, 2.841, 9.867], [8.195, 1.232, 12.684], [10.188, 5.199, 8.429], [9.614, 4.097, 7.39], [8.738, 9.125, 12.403], [8.946, 6.193, 8.713], [3.477, 3.138, 6.354], [9.975, 6.769, 11.653], [4.702, 2.614, 8.436], [3.455, 6.099, 16.209], [8.593, 7.519, 12.219], [4.71, 2.638, 10.075], [4.295, 1.884, 7.052], [7.541, 3.55, 10.678], [2.595, 9.152, 6.006], [4.532, 5.652, 7.366], [8.241, 4.316, 5.058], [0.747, 9.041, 7.925], [1.795, 5.534, 11.954], [2.124, 9.415, 11.931], [7.708, 7.394, 10.847], [0.126, 0.42, 12.6], [8.18, 1.117, 6.02], [0.695, 7.567, 5.647], [9.844, 1.242, 8.029], [0.072, 10.287, 5.826], [0.232, 5.026, 5.177], [1.522, 9.718, 10.414], [2.716, 5.594, 5.591], [6.854, 4.629, 5.872], [5.634, 1.477, 6.239], [7.288, 1.22, 8.43], [2.298, 7.256, 15.941], [9.772, 1.103, 6.378], [8.526, 2.711, 13.314], [5.046, 8.304, 6.819], [3.22, 8.6, 8.548], [7.079, 4.969, 10.051], [7.625, 6.423, 9.602], [6.85, 6.189, 6.382], [1.691, 8.668, 9.205], [0.929, 5.877, 7.606], [10.278, 2.436, 5.579], [9.165, 0.116, 11.986], [7.044, 1.832, 6.934], [3.758, 5.799, 17.826], [2.217, 2.618, 21.66], [7.125, 2.146, 16.384], [0.968, 6.11, 23.247], [5.072, 4.365, 23.671], [8.057, 6.05, 17.793], [2.475, 9.644, 19.502], [-0.178, 4.361, 23.673], [0.969, 2.612, 23.247], [6.389, 0.445, 16.039], [7.466, 2.612, 21.661], [8.548, 0.91, 19.924], [-0.165, 4.555, 16.39], [8.88, 7.86, 22.143], [6.218, 2.613, 23.247], [1.189, 4.684, 18.616], [4.799, 3.813, 18.112], [-0.176, 7.861, 23.667], [3.631, 7.864, 22.142], [4.746, 9.614, 21.857], [3.484, 4.286, 20.0], [7.51, 2.891, 19.585], [1.649, 2.151, 15.248], [-0.176, 0.863, 23.67], [7.466, 6.116, 21.66], [8.455, 9.703, 17.821], [0.772, 2.063, 18.247], [1.465, 3.44, 16.852], [2.265, 4.366, 23.619], [7.238, 6.238, 19.546], [-0.506, 6.109, 21.857], [7.62, 2.997, 14.596], [3.327, 7.858, 20.05], [8.492, 2.57, 17.872], [7.631, 9.336, 19.528], [6.308, 7.983, 19.047], [-0.504, 2.613, 21.856], [2.215, 9.612, 21.659], [8.716, 7.783, 20.038], [8.881, 4.361, 22.144], [1.176, 9.822, 15.434], [6.161, 4.544, 19.462], [1.041, 8.582, 17.098], [-0.426, 7.336, 16.463], [7.516, 0.866, 23.618], [0.967, 9.611, 23.244], [-0.458, 5.846, 17.841], [3.288, 0.838, 19.998], [1.028, 7.191, 18.64], [8.881, 0.863, 22.143], [5.073, 0.863, 23.672], [6.217, 6.113, 23.246], [9.694, 0.876, 18.085], [2.266, 7.863, 23.617], [2.51, 6.026, 19.482], [2.265, 0.864, 23.612], [10.092, 2.853, 13.614], [7.512, 4.364, 23.615], [3.631, 4.364, 22.144], [3.195, 2.749, 17.753], [7.516, 7.863, 23.619], [7.465, 9.614, 21.661], [0.258, 0.95, 14.64], [4.745, 2.613, 21.858], [2.216, 6.113, 21.66], [5.074, 7.866, 23.67], [5.63, 3.54, 16.311], [-0.508, 9.612, 21.857], [5.992, 2.165, 18.472], [3.633, 0.863, 22.141], [6.219, 9.613, 23.248], [4.745, 6.115, 21.856], [6.252, 2.622, 10.608], [9.394, 1.044, 16.015], [2.438, 8.57, 14.526], [2.29, 2.582, 19.608], [3.889, 0.735, 15.978], [0.59, 9.889, 18.66], [2.93, 9.328, 17.619], [0.165, 5.952, 14.289], [4.147, 6.347, 10.494], [5.442, 10.13, 12.326], [4.469, 2.115, 13.222], [2.011, 2.968, 12.283], [8.703, 4.518, 19.991], [5.726, 4.762, 13.917], [4.263, 8.968, 14.262], [6.999, 8.226, 15.963]]}, "run_times": ["melt and quench of 2 cells with the learned potential PET-MAD, 64 runs (160 atoms): 1,938 to 5,224 s each on 4 vCPUs (AMD EPYC, Intel Xeon).", "r²SCAN relaxation, 127 runs (160 atoms): 118 to 1,087 s each on 16 vCPUs (AMD EPYC, Intel Xeon).", "HSE06 single point, 4 runs (160 atoms): 480 to 941 s each on 16 vCPUs (AMD EPYC, Intel Xeon)."]}